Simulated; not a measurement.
{"formula": "FrRa2Zn2F9", "space_group": "R3m", "property": "refractive index and optical absorption", "method": {"name": "r²SCAN with spin–orbit coupling, by independent particles, with the shift that would give HSE06's gap without the coupling, and without excitons, local fields or phonons", "program": "dft", "known_error": "In our tests it missed 15 measured gaps of compounds of Tl, Pb or Bi by 0.4 eV on average, mostly too low, and eight refractive indices were 4% too high."}, "notes": ["Each transition is smeared by 0.1 eV, which limits how well an onset is placed.", "The onsets rest on HSE06's gap, which is too narrow in such halides, and leave out excitons, which lower a real edge and so take back part of that error. In our tests on five, that gap lay from 1.5 eV under the measured edge of absorption to 0.3 above it.", "The remaining notes are on the crystal's structure and ground state.", "Nearly all the compounds of Fr and Ra from which the hull is built are copies of like elements' compounds, so a missing competing phase is likelier than usual.", "The gap of a halide in r²SCAN is typically 25 to 35% too narrow, by our tests.", "With spin–orbit coupling a gap in r²SCAN is usually too narrow, so it needn't be nearer the real one than the gap without."], "structure": {"cell": {"a": 5.991, "c": 21.732}, "sites": [["Fr", "3a", 0, 0, 0], ["Ra", "3a", 0, 0, 0.2154], ["Ra", "3a", 0, 0, 0.4235], ["Zn", "3a", 0, 0, 0.6084], ["Zn", "3a", 0, 0, 0.825], ["F", "9b", 0.1595, 0.8405, 0.5444], ["F", "9b", 0.1652, 0.8348, 0.3173], ["F", "9b", 0.1652, 0.8348, 0.7805]], "relaxed_in": "r²SCAN", "starting_structure": "a guess, made by putting other elements into another crystal's structure, with its cell estimated from like compounds, by learned potentials and a fit to DFT's volumes"}, "values": {"refractive_index_at_long_wavelengths": 1.59, "electronic_permittivity": 2.54, "refractive_index_at_589_nm": 1.6, "birefringence_at_long_wavelengths": 0.005, "birefringence_at_589_nm": 0.005, "abbe_number": 86, "onset_of_direct_absorption_at_1_per_μm_eV": 7.36, "onset_above_band_gap_eV": 0.55, "onset_of_direct_absorption_at_10_per_μm_eV": 8.51, "direct_absorption_at_589_nm_per_μm": 0, "efficiency_of_an_ideal_solar_cell_0.5_μm_thick_by_direct_absorption_percent": 0.0}, "ground_state": {"method": "r²SCAN", "program": "dft", "energy_above_hull_meV_per_atom": 15, "magnetic_order": "none"}, "notes_on_the_results": {"notes": ["Every transition is moved up by 1.50 eV, which without the coupling would make the least direct gap 6.97 eV, as in HSE06. The coupling narrows r²SCAN's least direct gap by 0.14 eV, to 5.33 eV, which the shift makes 6.83 eV. It narrows r²SCAN's band gap by 0.15 eV, and the same change turns the 6.97 eV in HSE06 into 6.82 eV.", "Direct absorption that is under 1 per μm, but can still matter in a thick piece, begins at the least direct gap of 6.83 eV.", "Some polarisation reaches 1 per μm at 7.31 eV, and at 7.40 eV all of them do, a spread of 0.08 eV. By axis, it is first reached at 7.31 eV across c and 7.40 eV along c.", "Up to 14 eV, the mean ε₂, smoothed by 0.1 eV, has peaks of 1.6 at 10.0 eV and 2.7 at 12.0 eV.", "Without the coupling, by the same functional and shift, absorption would reach 1 per μm at 7.62 eV, which is 0.65 eV above its band gap of 6.97 eV; the spread between polarisations would be 0.18 eV; the index at 589 nm would be 1.60; the Abbe number would be 88.8; a film's efficiency would be 0.0%.", "HSE06's own gap with the coupling is 6.42 eV, where this spectrum takes 6.82."]}, "run_times": {"this_property": ["r²SCAN single point (14 atoms, 50 k-points): 27 s on 4 vCPUs (Intel Xeon).", "HSE06 single point with band energies (14 atoms, 25 k-points, bands at 3 k-points): 14 s on 16 vCPUs (AMD EPYC).", "r²SCAN+SOC single point with band energies (14 atoms, 50 k-points, with a search for the band edges over many further k-points): 3.1 min on 16 vCPUs (Intel Xeon).", "r²SCAN+SOC single point with independent-particle optics (14 atoms, 108 k-points, 6,912-point k-mesh for the optics, 114 empty bands): 34 min on 32 vCPUs (AMD EPYC).", "r²SCAN single point with independent-particle optics (14 atoms, 108 k-points, 6,912-point k-mesh for the optics, 57 empty bands): 12 min on 16 vCPUs (Intel Xeon).", "r²SCAN single point with independent-particle optics (14 atoms, 108 k-points, 57 empty bands, k·p interpolation between the k-points): 16 min on 4 vCPUs (Intel Xeon).", "Together these used 23 vCPU-hours."]}}